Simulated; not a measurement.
{"formula": "La6As2N", "space_group": "P2_1/c", "property": "Bader charges", "method": {"name": "r²SCAN+rVV10, with Bader's analysis of the density", "program": "our DFT code", "known_error": "In our tests on over 100 crystals, our DFT code's and VASP's mean charges of an element differed by 0.01 e in the median, and by about 0.3 e at most, in perchlorates, where our DFT code's match a calculation with all the electrons."}, "notes": ["Sites are numbered by element in the order of the structure's list, and are given only where an element's atoms differ by 0.05 e or more.", "A Bader charge is not an oxidation state: in a salt it's usually smaller, and in an alloy it also counts how the atoms share the space.", "Our own script averages the atoms' charges, and gives any maximum of the density on a bond between two like atoms of a non-metal or metalloid to those atoms.", "Electrons between the atoms, as in an electride, count as an atom's unless the density has a maximum there."], "caution": "The crystal's structure or ground state is in some doubt; see the notes after the results.", "values": {"mean_charges_e": {"La": 0.9, "As": -1.81, "N": -1.76}, "charges_of_unlike_sites_e": {"La1": 0.95, "La2": 0.82, "La3": 0.92}, "mean_basin_volumes_Å3": {"La": 29.0, "As": 32.2, "N": 14.6}}, "structure": {"cell": {"a": 6.58, "b": 7.879, "c": 11.634, "beta": 122.85}, "sites": [["La", "4e", 0.1107, 0.0341, 0.2447], ["La", "4e", 0.1875, 0.7131, 0.053], ["La", "4e", 0.3878, 0.1738, 0.0431], ["As", "4e", 0.3215, 0.1123, 0.7462], ["N", "2a", 0, 0, 0]], "relaxed_in": "r²SCAN+rVV10", "starting_structure": "a calculated one from the Alexandria database"}, "ground_state": {"method": "r²SCAN+rVV10", "program": "our DFT code", "energy_above_hull_meV_per_atom": 51, "magnetic_order": "none", "kind_of_order_is_decided_in_this_method": false}, "notes_on_the_results": {"notes": ["The remaining notes are on the crystal's structure and ground state.", "A rougher run with a net moment of 2 μB held in the primitive cell lay 15.5 meV per atom lower, so a state with moments probably lies lower."]}, "run_times": {"this_property": ["Our DFT code, r²SCAN+rVV10 single point with Bader charges (18 atoms, 180 k-points): 39 s on 16 vCPUs (AMD EPYC)."]}}